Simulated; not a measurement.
{"formula": "Pd2CuZn", "space_group": "P4/mmm", "property": "relaxed structure and formation energy", "method": {"name": "r²SCAN", "program": "dft", "known_error": "On alloys and other crystals with few anions or none in our tests, it missed measured formation enthalpies by 0.05 eV per atom and volumes by 1.5% on average. Its competing phases and elements may have used any of our builds. Put on one zero, their energies agreed within 0.13 meV per atom in nine of ten, but about one magnetic run in fifty ended in another state."}, "notes": ["A learned potential took the relaxation's first steps, and DFT finished it. No distortion of lower symmetry was looked for, except any that an order of spins or orbitals brings, so the crystal may be unstable against one.", "The hull is built from a list of measured and predicted phases of these elements, in the same method. Most of those were relaxed by a learned potential and then loosely by DFT, which in a few left the potential's cell as it was.", "In our tests the cohesive energies of 22 transition metals missed by 0.4 eV per atom on average, and a compound carries its elements' errors in proportion.", "The states at the Fermi level are averaged over about 0.1 eV.", "The formation energy is relative to fcc Pd (ferromagnetic in r²SCAN, unlike the real metal; the moments lower that metal by about 10 meV per Pd atom), fcc Cu and hcp Zn."], "structure": {"cell": {"a": 4.238, "c": 3.008}, "sites": [["Pd", "2e", 0, 0.5, 0.5], ["Cu", "1a", 0, 0, 0], ["Zn", "1c", 0.5, 0.5, 0]], "relaxed_in": "r²SCAN", "before_relaxation": {"source": "a calculated one from the Open Quantum Materials Database", "space_group": "P4/mmm", "cell": {"a": 4.284, "c": 3.039}, "sites": [["Pd", "2e", 0, 0.5, 0.5], ["Cu", "1a", 0, 0, 0], ["Zn", "1c", 0.5, 0.5, 0]]}}, "values": {"formation_energy_eV_per_atom": -0.412, "energy_above_hull_meV_per_atom": 9, "cohesive_energy_eV_per_atom": 3.8, "band_gap_eV": 0.0, "states_at_fermi_level_per_eV_per_atom": 0.17, "unenhanced_sommerfeld_coefficient_mJ_per_K2_per_mol_of_atoms": 0.4, "density_g_per_cm3": 10.5, "volume_Å3_per_atom": 13.51, "magnetic_order": "none", "dimensions_of_bonding": 3, "is_polar": false, "nearest_neighbours_Å": {"Pd–Cu": 2.6, "Pd–Zn": 2.6}, "neighbours": {"Pd": "4 Cu at 2.60 Å, 4 Zn at 2.60 Å and 6 Pd (4 at 3.00 and 2 at 3.01 Å)", "Cu": "8 Pd at 2.60 Å, 4 Zn at 3.00 Å and 2 Cu at 3.01 Å", "Zn": "8 Pd at 2.60 Å, 4 Cu at 3.00 Å and 2 Zn at 3.01 Å"}, "lowest_mixture_of_other_formulas": [{"formula": "Pd3Cu2Zn", "space_group": "P-3m1", "share_of_atoms": 0.6, "formation_energy_eV_per_atom": -0.336, "structure_is_by_analogy": true}, {"formula": "Pd4CuZn3", "space_group": "I4/mmm", "share_of_atoms": 0.4, "formation_energy_eV_per_atom": -0.506, "structure_is_from": "Alexandria"}], "energy_above_that_mixture_meV_per_atom": -8}, "notes_on_the_results": {"notes": ["The crystal lies 9 meV per atom above another structure of this formula, one from the Materials Project in space group Fm-3m. That structure has a formation energy of −0.421 eV per atom and 13.5 Å³ per atom, and is listed with 4 atoms in its primitive cell. On its own mesh of k-points, that structure's gap is zero in r²SCAN.", "No lower state came from starting with parallel spins."]}, "run_times": {"relaxation_and_ground_state": ["The learned potential PET-MAD, first guess at the structure, which DFT may not use (4 atoms): 11 s on 4 vCPUs (AMD EPYC).", "r²SCAN single point, 4 runs (4 atoms): from 5 s (160 k-points, spin-polarised) to 11 s (588 k-points, spin-polarised, light settings) on 4 vCPUs (AMD EPYC), summing to 30 s.", "r²SCAN relaxation (4 atoms, 686 k-points, 6 steps): 20 s on 4 vCPUs (Intel Xeon).", "r²SCAN relaxation (4 atoms, 3,630 k-points, 6 steps): 10 s on 16 vCPUs (AMD EPYC).", "r²SCAN single point with band energies (4 atoms, 784 k-points, bands at 354 k-points): 19 s on 4 vCPUs (AMD EPYC).", "Together these used 8.0 vCPU-minutes."]}}